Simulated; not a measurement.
{"formula": "Ac2HgPuO8", "space_group": "P2/m", "property": "magnetic ground state among collinear orders", "method": {"name": "r²SCAN", "program": "dft", "known_error": "On compounds of Ce, Yb and the actinides in our tests, it told rightly whether a magnet has a net moment or is an antiferromagnet in 29 of 41, and gave moments to 30 of 43 that have no magnetic order."}, "notes": ["The moments are spins alone, and a site's is that within a sphere whose radius is about 0.4 of its atom's shortest bond.", "A label such as O3 counts that element's sites, in the structure's order.", "The values with spin–orbit coupling rest on a further run, with no atom moved and the spins started along c. All the others leave it out.", "A partly filled 5f shell has several states in r²SCAN, and a calculation can end in one that is up to 0.1 eV per atom above the lowest, with another gap and another ranking of the magnetic orders.", "The moments on plutonium are the spins alone, without the orbital moment, which opposes the spin and is usually as large or larger. The real moments on plutonium, and their order, may be quite different, or they may vanish.", "r²SCAN puts the filled 5f levels of plutonium too high and the empty ones too low, so the real gap may be much wider than r²SCAN's, as it was by 1.5 to 2 eV in our tests of three dioxides."], "caution": "Some of these results are doubtful; see the notes after them.", "values": {"magnetic_order": "antiferromagnetic", "kind_of_order_is_decided_in_this_method": true, "net_moment_μB_per_formula_unit": 0.0, "site_moments_μB": {"Pu": [0.3, -0.3], "O3": [0.04, -0.04]}, "with_spin_orbit": {"sizes_of_spin_moments_μB": {"Pu": 0.37}}, "without_it_on_the_same_k_points": {"sizes_of_spin_moments_μB": {"Pu": 0.3}}, "list_of_orders": [{"order": "the ground state's order (spins opposed in all of the Pu–Pu pairs at 4.43 Å, all at 5.45 Å and none at 8.22 Å)", "energy_meV_per_magnetic_atom": -5.7}, {"order": "spins opposed in all of the Pu–Pu pairs at 4.43 Å, all at 5.45 Å and all at 8.22 Å", "energy_meV_per_magnetic_atom": -5.7}, {"order": "spins opposed in all of the Pu–Pu pairs at 4.43 Å, none at 5.45 Å and none at 8.22 Å", "energy_meV_per_magnetic_atom": -5.6}, {"order": "spins opposed in all of the Pu–Pu pairs at 4.43 Å, none at 5.45 Å and all at 8.22 Å", "energy_meV_per_magnetic_atom": -5.5}, {"order": "parallel spins on Pu (0.2 μB on Pu)", "energy_meV_per_magnetic_atom": 0}]}, "structure": {"cell": {"a": 4.436, "b": 8.219, "c": 5.46, "beta": 97.47}, "sites": [["Hg", "1a", 0, 0, 0], ["Ac", "2l", 0.5, 0.2496, 0.5], ["Pu", "1b", 0, 0.5, 0], ["O", "2m", 0.3286, 0, 0.2805], ["O", "2n", 0.397, 0.5, 0.2131], ["O", "4o", 0.0745, 0.3221, 0.773]], "relaxed_in": "r²SCAN", "starting_structure": "a calculated one from the Alexandria database"}, "ground_state": {"method": "r²SCAN", "program": "dft", "energy_above_hull_meV_per_atom": 92}, "notes_on_the_results": {"notes": ["By their coarse meshes of k-points, the list's energies can be several meV off.", "Spins are opposed in all of the Pu–Pu pairs at 4.44 Å and in all at 5.46 Å. The spins form alternating (1 0 −1) layers, 3.7 Å apart.", "This is the lowest state found from nine collinear starts. The list's distances and energies, per Pu, are from rougher runs with fewer k-points, on the structure relaxed from parallel spins. With the two compared states relaxed and with the full k-points, this state lies 6.4 meV per Pu below the state whose large Pu spins are parallel. The list leaves out further states, from 0.0 up."]}}